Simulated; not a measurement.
{"formula": "Re2O7", "space_group": "P2_12_12_1", "property": "relaxed structure and ground state", "method": {"name": "HSEsol", "program": "dft", "in_general": "The crystal is relaxed with density functional theory in a plane-wave PAW code, using HSEsol, a hybrid of PBEsol with a quarter of exact exchange at short range, with spin. DFT starts from a learned potential's guess (PET-MAD or PET-OMat) where that lies near the starting structure, and from the starting structure too where the guess goes far. A few collinear magnetic orders are tried wherever a moment survives, and the relaxation keeps the starting symmetry unless such an order lowers it. All this is at 0 K, for perfectly ordered crystals, without zero-point energy, spin–orbit coupling, a Hubbard U or long-range dispersion forces. Here r²SCAN relaxes each crystal first and searches its magnetic orders. HSEsol then relaxes it again on a coarser k-mesh, and its energy is corrected to the usual mesh by the change that r²SCAN shows between the two. In HSE06, where we tested it, that leaves an error of about 2 meV per atom in an insulator, and up to 20 in a metal. Where both functionals give a crystal no moments and a gap of over 0.15 eV, and r²SCAN shows that the coarser mesh displaces its structure, that is corrected in the same way.", "caveats": ["HSEsol keeps HSE06's screening length, which HSE06's authors chose partly by its agreement with 13 solids' measured band gaps, and this crystal may have been among them."]}, "structure": {"cell": {"a": 5.422, "b": 12.593, "c": 15.748}, "sites": [["Re", "4a", 0.061, 0.235, 0.1411], ["Re", "4a", 0.0603, 0.468, 0.8606], ["Re", "4a", 0.1724, 0.0236, 0.8589], ["Re", "4a", 0.1775, 0.7887, 0.1397], ["O", "4a", 0.0042, 0.2613, 0.2708], ["O", "4a", 0.0062, 0.496, 0.7313], ["O", "4a", 0.0108, 0.2128, 0.0379], ["O", "4a", 0.0049, 0.4429, 0.9632], ["O", "4a", 0.0304, 0.7566, 0.0499], ["O", "4a", 0.022, 0.9932, 0.9485], ["O", "4a", 0.0677, 0.286, 0.6464], ["O", "4a", 0.0743, 0.0522, 0.354], ["O", "4a", 0.2251, 0.0779, 0.639], ["O", "4a", 0.2262, 0.8436, 0.3584], ["O", "4a", 0.2398, 0.4303, 0.3647], ["O", "4a", 0.2459, 0.6377, 0.3328], ["O", "4a", 0.2464, 0.8715, 0.668], ["O", "4a", 0.2612, 0.3369, 0.1396]], "relaxed_in": "HSEsol", "starting_structure": "a measured one from the Crystallography Open Database", "before_relaxation": {"space_group": "P2_12_12_1", "cell": {"a": 5.448, "b": 12.508, "c": 15.196}, "sites": [["Re", "4a", 0.0629, 0.2326, 0.1363], ["Re", "4a", 0.0656, 0.4749, 0.8697], ["Re", "4a", 0.1745, 0.0262, 0.8573], ["Re", "4a", 0.192, 0.7803, 0.1365], ["O", "4a", 0.011, 0.2522, 0.2725], ["O", "4a", 0.013, 0.5006, 0.7349], ["O", "4a", 0.017, 0.2157, 0.0273], ["O", "4a", 0.019, 0.4482, 0.9747], ["O", "4a", 0.033, 0.7372, 0.0437], ["O", "4a", 0.037, 0.9853, 0.9504], ["O", "4a", 0.042, 0.2904, 0.65], ["O", "4a", 0.079, 0.052, 0.3421], ["O", "4a", 0.217, 0.0837, 0.6313], ["O", "4a", 0.231, 0.8386, 0.3622], ["O", "4a", 0.234, 0.4191, 0.3822], ["O", "4a", 0.238, 0.6261, 0.3375], ["O", "4a", 0.245, 0.8753, 0.6628], ["O", "4a", 0.25, 0.3394, 0.1359]]}}, "values": {"volume_Å3_per_atom": 14.93, "density_g_per_cm3": 5.98, "formation_energy_eV_per_atom": -1.455, "band_gap_eV": 4.32, "least_direct_gap_eV": 4.34, "magnetic_order": "none"}, "measured": ["Measured at an unlisted temperature: a = 5.448 Å, b = 12.508 Å and c = 15.196 Å (Krebs et al., Inorganic Chemistry 8, 436, 1969; COD 4343785). The relaxed volume is 3.8% larger. In the measured cell, the relaxed fractional coordinates put the farthest atom 0.30 Å from its measured place. One Re atom's 4 nearest O in the measured crystal lie at a mean of 1.76 Å, and in the relaxed one the same atoms lie at a mean of 1.72 Å. Either the calculation or the measurement may be at fault, since published coordinates are often much less sure than the cell."], "notes_on_the_results": {"notes": ["Relaxed Re₂O₇: space group P2_12_12_1, 72 atoms in the primitive cell, 14.93 Å³ per atom, 5.98 g/cm³", "Neighbours: Re1 and Re2 have 6 O (3 at 1.67 to 1.75 and 3 at 2.07 to 2.11 Å) [ReO₆ octahedron, uneven bonds, angles 77 to 103°]. Re3 and Re4 have 4 O at 1.67 to 1.76 Å [ReO₄ tetrahedron]. O1, O2, O9, O10, O12 and O13 have 2 Re (1 at 1.75 to 1.76 and 1 at 2.07 to 2.11 Å) (149 to 154° apart). O3, O4, O5, O6, O7, O8, O11 and O14 have 1 Re at 1.67 to 1.68 Å. The shortest Re–Re distance is 3.70 Å.", "The strongest bonds, judged by their lengths, form layers, and the shortest contact between those is O–O at 3.07 Å.", "Formation energy: −1.455 eV per atom, from hcp Re (space group P6_3/mmc) and O₂ molecules.", "Magnetism: no moments.", "r²SCAN had relaxed the crystal to 14.70 Å³ per atom.", "Band gap (HSEsol): 4.32 eV, indirect, from Γ to the zone-boundary point k = (0, 0.5, 0). At their nearest, the two edges' k-points lie 0.25 Å⁻¹ apart. The least direct gap is 4.34 eV, at Γ. On this structure r²SCAN's gap is 3.32 eV, and direct. Here k is in the reciprocal axes of the conventional cell."]}, "run_times": {"this_calculation": ["The learned potential PET-MAD, first guess at the structure, which DFT may not use (72 atoms): 17 s on 4 vCPUs (Intel Xeon).", "r²SCAN single point, 2 runs (72 atoms): 38 s (40 k-points) and 43 s (12 k-points, spin-polarised) on 16 vCPUs (AMD EPYC).", "r²SCAN single point (72 atoms, 4 k-points): 24 s on 4 vCPUs (AMD EPYC).", "r²SCAN relaxation, 2 runs (72 atoms): 45 s (40 k-points, 2 steps) and 75 s (12 k-points, 9 steps) on 16 vCPUs (AMD EPYC).", "HSEsol relaxation (72 atoms, 4 k-points, 10 steps): 26 min on 32 vCPUs (AMD EPYC).", "r²SCAN single point with band energies, 2 runs (72 atoms, 12 k-points): 31 s (bands at 15 k-points) and 63 s (bands at 39 k-points) on 16 vCPUs (AMD EPYC).", "HSEsol single point with band energies (72 atoms, 6 k-points, bands at 2 k-points): 6.3 min on 32 vCPUs (Intel Xeon).", "Together these used 18 vCPU-hours."]}}